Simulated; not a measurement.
{"formula": "TaNi2Se6", "space_group": "C2/m", "property": "magnetocrystalline anisotropy and orbital moments", "method": {"name": "r²SCAN with spin–orbit coupling, in the projected form, by second variation, summed by tetrahedra, without the spins' canting", "program": "dft", "known_error": "On 20 ferromagnetic metals in our tests, given their measured structures and orders, it had the measured easy direction for 16 and the anisotropy constant within a factor of two for 10, but another order can reverse its sign. r²SCAN has no unique form for spins that can tilt. On 60 random magnets with small cells, in the DFT code but with smearing, older PAW data and coarser k-meshes, the spin–orbit part in its multicollinear form, which we trust less, differed from the projected form's by a median of 21%, and had the other sign for 6."}, "notes": ["With so heavy an element, second variation can be a third off a self-consistent result.", "The anisotropy is for 0 K, and includes the dipolar energy. We haven't tested the orbital moments against measurements.", "An element's sites are numbered as they come in the structure.", "The remaining notes are on the crystal's structure and ground state.", "Without a U, r²SCAN+rVV10 can turn an insulating sulfide or selenide with moments into a metal, as r²SCAN did GaV₄S₈ in our tests, though most such metals had no gap in HSE06 either.", "r²SCAN+rVV10 can give a metal moments that are too large, or that the real one lacks, and can choose the wrong order."], "caution": "The crystal's structure or ground state is in some doubt; see the notes after the results.", "structure": {"cell": {"a": 13.384, "b": 3.522, "c": 8.146, "beta": 106.21}, "sites": [["Ni", "4i", 0.3335, 0, 0.6718], ["Ta", "2a", 0, 0, 0], ["Se", "4i", 0.1563, 0, 0.5199], ["Se", "4i", 0.1967, 0, 0.1396], ["Se", "4i", 0.4766, 0, 0.218]], "relaxed_in": "r²SCAN+rVV10", "starting_structure": "a calculated one from the Alexandria database"}, "values": {"anisotropy_constant_MJ_per_m3": 0.23, "anisotropy_energy_meV_per_magnetic_atom": 0.13, "easy_axis": "[3 0 −1]", "direction_is_clear_of_the_k_point_error": true, "spin_magnetisation_T": 0.05, "orbital_moments_μB": {"spins along [3 0 −1]": {"Ni": 0.025, "Ta": -0.022, "Se1": -0.006, "Se2": 0.003}, "spins along [0.27 0 1]": {"Ni": 0.016, "Ta": -0.014, "Se1": -0.007, "Se2": 0.002}}}, "ground_state": {"method": "r²SCAN+rVV10", "program": "dft", "energy_above_hull_meV_per_atom": 79, "magnetic_order": "ferromagnetic", "kind_of_order_is_decided_in_this_method": false}, "notes_on_the_results": {"notes": ["Spin–orbit coupling is added to the collinear state by second variation. In r²SCAN the spin moments within atomic spheres are Ni 0.36, Ta 0.13 μB.", "The easiest direction is [3 0 −1]. Spins along [0.27 0 1] cost 0.133 meV per magnetic atom more, and along b, the hardest, 0.136. The barrier between the first two is K = 0.231 MJ/m³, to within about 0.028 from the k-points and how they are summed.", "In meV per magnetic atom, the energy along [0.27 0 1] less that along [3 0 −1] is made of +0.115 from spin–orbit coupling in second variation with smearing, +0.018 from removing the smearing and −0.001 from the dipolar fields between the atoms (without a sample's shape). Half the change in each element's spin–orbit energy is Ni +0.015, Ta +0.039, Se +0.051. That splits what two elements cause together equally between them, and would add up to the first part if second order were exact.", "Orbital moments are means over a site's atoms, projected on orthogonalised (Löwdin) atomic orbitals, in second variation, and positive where parallel to the atom's spin.", "The anisotropy field 2|K|/M would be 10.7 T and the hardness 9.89, but no field, magnetic hardness or energy product is given as a value where μ₀M is under 0.2 T.", "The dipolar part is summed over the spin density of the run without spin–orbit coupling. It leaves out each atom's field on itself, taking an atom to be all the points that lie nearest to it.", "In its projected form, r²SCAN sees the spin density only along the direction that is being tested, so a tilt of the spins away from that direction has no exchange field. Symmetry lets the spins cant when they lie along some of these directions. The projected form leaves out the energy of that canting, which can exceed the whole anisotropy, and reverse its sign.", "The finest k-mesh has 1,920 points. The directions' energies are summed on it by tetrahedra, which have no smearing but converge more slowly with the k-mesh. The density, the spin and orbital moments and the elements' shares have a Gaussian smearing of 0.1 eV. The PAW data and the cutoff, of 528 eV, are the defaults of the DFT code.", "The remaining notes are on the crystal's structure and ground state.", "The magnetic order is undecided, since the lowest states are too close to rank with confidence."]}, "run_times": {"this_property": ["r²SCAN single point (9 atoms, 240 k-points, spin-polarised): 46 s on 8 vCPUs (Intel Xeon).", "NumPy and SciPy, dipolar sum over the spin density: 6 s on 8 vCPUs (Intel Xeon).", "r²SCAN single point with force-theorem magnetic anisotropy, continued from the converged state (9 atoms, 240 k-points, 1,920-point k-mesh for the non-self-consistent bands, spin-polarised): 7.5 min on 8 vCPUs (Intel Xeon).", "Together these used 67 vCPU-minutes."]}}